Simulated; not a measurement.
{"formula": "NbVCu2Ge4", "space_group": "P4mm", "property": "relaxed structure and formation energy", "method": {"name": "r²SCAN", "program": "dft", "known_error": "On magnetic metals in our tests, it missed measured formation enthalpies by 0.08 eV per atom and volumes by 2% on average. Its competing phases and elements may have used any of our builds. Put on one zero, their energies agreed within 0.13 meV per atom in nine of ten, but about one magnetic run in fifty ended in another state."}, "notes": ["A learned potential took the relaxation's first steps, and DFT finished it. No distortion of lower symmetry was looked for, except any that an order of spins or orbitals brings, so the crystal may be unstable against one.", "The hull is built from a list of measured and predicted phases of these elements, in the same method. Most of those were relaxed by a learned potential and then loosely by DFT, which in a few left the potential's cell as it was.", "In our tests the cohesive energies of 22 transition metals missed by 0.4 eV per atom on average, and a compound carries its elements' errors in proportion.", "The states at the Fermi level are averaged over about 0.1 eV.", "A label such as Ge1 counts that element's sites, in the structure's order.", "Our list of phases has no other structure of this formula, so none was compared."], "caution": "Some of these results are doubtful; see the notes after them.", "structure": {"cell": {"a": 3.637, "c": 8.797}, "sites": [["Nb", "1a", 0, 0, 0], ["V", "1b", 0.5, 0.5, 0.4516], ["Cu", "2c", 0.5, 0, 0.7178], ["Ge", "1a", 0, 0, 0.5315], ["Ge", "1b", 0.5, 0.5, 0.9064], ["Ge", "2c", 0.5, 0, 0.233]], "relaxed_in": "r²SCAN", "before_relaxation": {"source": "a calculated one from the Open Quantum Materials Database", "space_group": "P4mm", "cell": {"a": 3.67, "c": 8.844}, "sites": [["Nb", "1a", 0, 0, 0], ["V", "1b", 0.5, 0.5, 0.4518], ["Cu", "2c", 0.5, 0, 0.7196], ["Ge", "1a", 0, 0, 0.5309], ["Ge", "1b", 0.5, 0.5, 0.9103], ["Ge", "2c", 0.5, 0, 0.2339]]}}, "values": {"formation_energy_eV_per_atom": -0.189, "energy_above_hull_meV_per_atom": 36, "cohesive_energy_eV_per_atom": 4.49, "band_gap_eV": 0.0, "states_at_fermi_level_per_eV_per_atom": 0.23, "unenhanced_sommerfeld_coefficient_mJ_per_K2_per_mol_of_atoms": 0.54, "density_g_per_cm3": 8.01, "volume_Å3_per_atom": 14.54, "magnetic_order": "antiferromagnetic", "kind_of_order_is_decided_in_this_method": false, "net_moment_μB_per_formula_unit": 0.0, "dimensions_of_bonding": 3, "is_polar": true, "nearest_neighbours_Å": {"Cu–Ge": 2.45, "Ge–Ge": 2.57, "V–Ge": 2.65, "Nb–Ge": 2.7}, "neighbours": {"Nb": "8 Ge (4 at 2.70 and 4 at 2.74 Å) and 4 Cu at 3.08 Å [distorted cuboctahedron]", "V": "8 Ge (4 at 2.65 and 4 at 2.67 Å) and 4 Cu at 2.96 Å [distorted cuboctahedron]", "Cu": "4 Ge (2 at 2.45 and 2 at 2.46 Å), 4 Cu at 2.57 Å, 2 V at 2.96 Å and 2 Nb at 3.08 Å [cuboctahedron]", "Ge1": "4 Cu at 2.45 Å and 4 V at 2.67 Å", "Ge2": "4 Cu at 2.46 Å and 4 Nb at 2.70 Å", "Ge3": "4 Ge at 2.57 Å, 2 V at 2.65 Å and 2 Nb at 2.74 Å"}, "shortest_distances_of_other_pairs_Å": {"Nb–Nb": 3.64, "V–V": 3.64}, "lowest_mixture_of_other_formulas": [{"formula": "NbCuGe2", "space_group": "P4/nmm", "share_of_atoms": 0.5, "formation_energy_eV_per_atom": -0.281, "structure_is_from": "Alexandria"}, {"formula": "V5Ge3", "space_group": "I4/mcm", "share_of_atoms": 0.2, "formation_energy_eV_per_atom": -0.422, "structure_is_from": "the Materials Project"}, {"formula": "Ge", "share_of_atoms": 0.175}, {"formula": "Cu", "share_of_atoms": 0.125}], "energy_above_that_mixture_meV_per_atom": 36}, "notes_on_the_results": {"notes": ["The formation energy is relative to bcc Nb, bcc V, fcc Cu and diamond Ge.", "The magnetic order is undecided, since the lowest states are too close to rank with confidence. DFT often gives a metal weak moments that the real one lacks, so this one's may not be real.", "It has no gap, as the valence and conduction bands overlap, by at least 0.31 eV."]}, "run_times": {"relaxation_and_ground_state": ["The learned potential PET-OMat, first guess at the structure, which DFT may not use (8 atoms): 12 s on 4 vCPUs (AMD EPYC).", "r²SCAN single point, 11 runs: from 9 s (8 atoms, 256 k-points, light settings) to 2.4 min (16 atoms, 128 k-points, spin-polarised, light settings) on 4 vCPUs (AMD EPYC), summing to 9.7 min.", "r²SCAN single point (16 atoms, 392 k-points, spin-polarised): 34 s on 16 vCPUs (AMD EPYC).", "r²SCAN relaxation (8 atoms, 294 k-points, spin-polarised, 6 steps): 14 s on 16 vCPUs (AMD EPYC).", "r²SCAN single point with band energies, 4 runs (16 atoms, 392 k-points, spin-polarised): from 26 s (bands at 7 k-points) to 1.9 min (bands at 306 k-points) on 16 vCPUs (AMD EPYC), summing to 3.8 min.", "Together these used 1.9 vCPU-hours."]}}